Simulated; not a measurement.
{"fragment": "AlHI2", "formula": "AlHI2", "face": "NiAl(110)", "about": "Part of a network of reactions for the thermal atomic layer deposition of NiAl on itself. The slab was cut from the crystal at rev-vdW-DF2's lattice (a = 2.881 Å), and is 6.2 Å thick, with its lowest 50% of atoms held and Al and Ni outermost. In rev-vdW-DF2 it had the lowest surface energy of 8 endings of 5 low-index faces that aren't polar, each in its smallest cell, at chemical potentials midway between those of the film's equilibria with its two neighbouring solids. In rev-vdW-DF2's tests of this slab with Cl, CO and an adatom, a finer k-mesh than the energies' moved an energy of adsorption by up to 0.02 eV (1.2%), a wider cell (where the site was the same) by 0.01 eV (1.1%), and more held layers by 0.04 eV (2.9%), where the percentages are of those energies' mean size.", "method": "Plane-wave PAW DFT. rev-vdW-DF2 made the structures and vibrations, from starts that learned potentials proposed, and r²SCAN+rVV10, optB88-vdW and RPBE are single points on those structures. optB88-vdW is close kin to rev-vdW-DF2, so their agreement shows little, and RPBE has no dispersion, so it binds large fragments too weakly. A star marks what is adsorbed. Each fragment is alone in its cell on a clean face, where a film that grows is crowded and rough. Energies are electronic, with no zero-point energy unless they say so. The slab is Al32Ni32, with its lowest 32 atoms held, in a cell of 0.94 nm² by 22.5 Å, with a dipole correction. Its k-mesh is 2×2 shifted for structures and 3×3 for energies, which are extrapolated from a Gaussian smearing of 0.2 eV. Each energy had a search for lower electronic states. rev-vdW-DF2's also tested for a magnet, and the other methods have spin only where it found one. Free molecules and solids were relaxed in rev-vdW-DF2 too, in cells and meshes of their own, and each method has one cutoff for them and the slab. Atoms count as bonded within 1.22 times the sum of their covalent radii plus 0.1 Å, and hollows of different stacking aren't told apart. Wavenumbers are with the slab held still, so by the reduced mass the stretch of a bond to one of its atoms is too low, by up to about half where that atom is much the lighter.", "search": "The learned potential PET-MAD relaxed 112 starts, which were made by docking it at random sites. It then tried 64 changes to the lowest. Another learned potential relaxed 144 more starts. DFT relaxed 4 of the proposed structures.", "known_errors": ["Against 9 binding energies of H, O and small molecules on Ru, Rh and Ir, derived from measurements, the mean absolute error was 0.33 eV (29% of the mean size) in rev-vdW-DF2, 0.49 (43%) in r²SCAN+rVV10, 0.33 (29%) in optB88-vdW and 0.29 (25%) in RPBE. In rev-vdW-DF2, all of them were too strong. RPBE's error is mostly that of NH₃ and two alkanes, which it binds too weakly or not at all. In rev-vdW-DF2, 7 differences between them of over 0.2 eV (0.61 on average) were 25% off, and 100% had the right sign. So rev-vdW-DF2 missed our pass mark (0.2 eV and 25%, with differences under 50% off and 85% right in sign). Trends between faces are barely tested. No measured case had a halogen, a precursor or a large ligand, or was on Mo or a compound.", "In all 26 whole reactions that were checked against tabulated enthalpies (of metal halides, carbonyls and RuO₄), all four methods put the way from the gaseous precursor to the film too far uphill, by a mean 1.6 to 1.9 eV a molecule (47% to 57% of the mean size). Their spread doesn't show this error, and how it's shared among the steps is unknown.", "A random 75 early fragments were searched again, about three times as hard and from another seed. In rev-vdW-DF2 that found a state over 0.1 eV lower (3% of a mean formation energy) in 6 of them, by at most 0.8 eV. The larger ones among them had had about 50 to 65 starts on PET-MAD, where later ones have 112."], "first_starts_that_became_something_else_on_PET-MAD": {"AlHI* + I*": 35, "AlH* + 2 I*": 12, "AlI* + H* + I*": 7, "AlI2* + H*": 2}, "adsorption_energy_eV": {"reaction": "AlHI2(g) → AlHI2*", "rev-vdW-DF2": -2.18, "r²SCAN+rVV10": -2.5, "optB88-vdW": -2.12, "RPBE": -1.26, "range": "1.24 eV, 62% of their mean size (0.38 eV without RPBE)", "signs": "agree"}, "formation_energy_eV": {"reaction": "Al(solid) + 2 HI(g) → AlHI2* + 0.5 H2(g)", "rev-vdW-DF2": -3.61, "r²SCAN+rVV10": -3.96, "optB88-vdW": -3.75, "RPBE": -2.71, "range": "1.25 eV, 36% of their mean size (0.35 eV without RPBE)", "signs": "agree"}, "desorption": {"about": "Whole, by detailed balance with an ideal gas, assuming that every collision sticks with no barrier, on 15 sites a nm². It may react sooner. The adsorbate's atoms vibrate harmonically on a rigid slab, with imaginary modes and those under 50 cm⁻¹ raised to that, which understates the entropy of what is loosely bound.", "°C": [200, 300, 400], "rev-vdW-DF2_zero_point_change_on_adsorbing_eV": 0.02, "free_energy_of_adsorption_at_10_Pa_eV": {"rev-vdW-DF2": [-0.83, -0.56, -0.29], "r²SCAN+rVV10": [-1.15, -0.88, -0.61], "optB88-vdW": [-0.76, -0.49, -0.23], "RPBE": [0.09, 0.36, 0.63]}, "log10_rate_constant_per_s": {"rev-vdW-DF2": [-5.1, -1.3, 1.4], "r²SCAN+rVV10": [-8.5, -4.1, -1.0], "optB88-vdW": [-4.4, -0.7, 1.9], "RPBE": [4.6, 6.8, 8.3], "range": [13.1, 10.9, 9.3], "range_without_RPBE": [4.1, 3.4, 2.9]}}, "in_rev-vdW-DF2": {"bonded": "Al to 2 Al and 2 Ni; H to 1 Ni; I to 1 Al", "bonds_to_the_slab_Å": {"Al1–Ni(s)": [2.41, 2.44], "Al1–Al(s)": [2.84, 2.85], "H2–Ni(s)": [1.56], "I4–Al(s)": [3.25]}, "own_bonds_Å": {"Al1–H2": 1.86, "Al1–I3": 2.57, "Al1–I4": 2.57}, "bader_charge_e": 0.1, "bader_charges_e": {"Al1": 1.87, "H2": -0.45, "I3": -0.66, "I4": -0.66}, "work_function_eV": {"clean": 4.89, "with_it": 5.07}, "d_band_centre_of_the_bonded_atoms_when_clean_eV": -1.53, "largest_move_of_a_slab_atom_Å": 0.15, "wavenumbers_cm-1": "14 24 27 48 65 107 164 332 345 378 864 1596", "structure_Å": "Al1 0.00 0.00 1.87; H2 -1.05 -1.49 1.50; I3 1.83 -1.15 3.26; I4 -1.71 1.34 3.24; Al(s) -1.78 1.17 -0.01; Al(s) 1.70 -1.29 -0.01; Ni(s) 0.75 1.06 -0.16; Ni(s) -0.88 -1.24 -0.03"}, "run_times": ["a search for a fragment's poses with the learned potential PET-MAD (68 atoms): 317 s on 16 vCPUs (AMD EPYC).", "relaxations with a learned potential, and not DFT (68 atoms): 15 s on one shared H100.", "rev-vdW-DF2 relaxation of a slab, 5 runs (64 to 68 atoms): 23 to 73 s each on 16 vCPUs (AMD EPYC).", "rev-vdW-DF2 single point on a slab, with a search for lower electronic states, 3 runs (64 to 68 atoms): 11 to 210 s each on 16 vCPUs (AMD EPYC).", "r²SCAN+rVV10 single point on a slab, with a search for lower electronic states, 2 runs (64 to 68 atoms): 71 to 101 s each on 16 vCPUs (AMD EPYC).", "optB88-vdW single point on a slab, with a search for lower electronic states, 2 runs (64 to 68 atoms): 18 to 27 s each on 16 vCPUs (AMD EPYC).", "RPBE single point on a slab, with a search for lower electronic states, 2 runs (64 to 68 atoms): 17 to 24 s each on 16 vCPUs (AMD EPYC).", "rev-vdW-DF2 force constants of an adsorbate by finite differences in the DFT code (68 atoms): 266 s on 16 vCPUs (AMD EPYC)."]}